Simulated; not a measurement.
{"formula": "Li2UNbO6", "space_group": "P2_1/c", "property": "band gap", "method": {"name": "HSE06, without phonons or spin–orbit coupling", "program": "dft", "known_error": "We have no test on such magnets, and in our tests on four magnetic dioxides of actinides HSE06 missed the measured gap by 0.3 eV on average."}, "notes": ["Whether the gap is direct is judged in the zone of the magnetic cell, which is twice as large as the crystal's primitive cell and folds its bands.", "Spin–orbit coupling, which is left out, splits a partly filled f shell, and may change this gap markedly.", "The remaining notes are on the crystal's structure and ground state.", "The ground state's moments on uranium are the spins alone, without the orbital moments that spin–orbit coupling brings. The real moments on uranium, and their order, may be quite different, or they may vanish.", "r²SCAN+U can choose the wrong magnetic order, or give one to a crystal that really has none."], "caution": "The crystal's structure or ground state is in some doubt; see the notes after the results.", "structure": {"cell": {"a": 5.311, "b": 5.639, "c": 9.45, "beta": 124.18}, "sites": [["Li", "4e", 0.2487, 0.0199, 0.7463], ["U", "2a", 0, 0, 0], ["Nb", "2d", 0.5, 0, 0.5], ["O", "4e", 0.1264, 0.6765, 0.937], ["O", "4e", 0.2679, 0.1972, 0.9345], ["O", "4e", 0.3892, 0.5373, 0.7613]], "relaxed_in": "r²SCAN+U (U = 1 eV on uranium)", "starting_structure": "a calculated one from the Alexandria database"}, "values": {"band_gap_eV": 3.28, "gap_type": "direct", "least_direct_gap_eV": 3.28, "band_gap_with_spin_orbit_eV": null, "sizes_of_the_largest_moments_within_atomic_spheres_μB": {"U": 0.89}}, "ground_state": {"method": "r²SCAN+U", "program": "dft", "energy_above_hull_meV_per_atom": 42, "band_gap_eV": 2.08, "band_gap_with_spin_orbit_eV": 1.9, "magnetic_order": "antiferromagnetic"}, "notes_on_the_results": {"notes": ["HSE06 with spin–orbit coupling isn't set up here for magnets. The change that the coupling makes in r²SCAN+U would leave a gap of 3.10 eV, but what it does to this partly filled shell there needn't hold in HSE06.", "The remaining notes are on the crystal's structure and ground state.", "The ground state's band edges weren't searched for again with spin–orbit coupling, so its gap with that may be too wide."]}, "run_times": {"this_property": ["HSE06 single point with band energies (40 atoms, 16 k-points, bands at 1 k-point, spin-polarised): 14 min on 16 vCPUs (Intel Xeon).", "HSE06 single point with band energies (40 atoms, 16 k-points, bands at 1 k-point, spin-polarised): 6.2 min on 32 vCPUs (Intel Xeon).", "PBEsol+U single point, 2 runs (40 atoms, 9 k-points, spin-polarised): 26 to 27 s each on 4 vCPUs (Intel Xeon).", "PBEsol+U search for the lowest filling of the orbitals (40 atoms, 9 k-points, spin-polarised, light settings): 74 s on 4 vCPUs (Intel Xeon).", "Together these used 7.2 vCPU-hours."]}}